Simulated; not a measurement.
{"formula": "MnH2CPO6", "space_group": "C2/m", "property": "refractive index and optical absorption", "method": {"name": "r²SCAN+U by independent particles, moved to HSE06's gap, without excitons, local fields, phonons or spin–orbit coupling", "program": "dft", "known_error": "We have no test on magnets, and in our tests on 54 other crystals with direct gaps over 1.2 eV, it missed the refractive index measured below the gap by 3% on average."}, "notes": ["In a magnet one shift for all transitions is crude, and those within an ion's own shell, which colour many such crystals, are missing.", "The onsets share the error of HSE06's gap. We have no test on such salts of divalent manganese, and in our tests on ten ionic halides without moments, to which it gave 4 to 6 eV, HSE06 was 1.1 to 2.6 eV narrower than the measured band gap.", "The remaining notes are on the crystal's structure and ground state.", "In our tests on oxides of divalent Mn or Ni, the gap in r²SCAN with a U was mostly too narrow, by up to 1.8 eV.", "r²SCAN+U can choose the wrong magnetic order, or give one to a crystal that really has none."], "caution": "Some of these results are doubtful; see the notes after them.", "values": {"refractive_index_at_long_wavelengths": 1.62, "electronic_permittivity": 2.61, "refractive_index_at_589_nm": 1.63, "refractive_index_at_589_nm_by_polarisation": {"at 53° from a": 1.57, "at 31° from c": 1.63, "along b": 1.7}, "birefringence_at_long_wavelengths": 0.119, "birefringence_at_589_nm": 0.129, "abbe_number": 59, "onset_of_direct_absorption_at_1_per_μm_eV": 4.56, "onset_above_band_gap_eV": 0.03, "onset_of_direct_absorption_at_10_per_μm_eV": 6.07, "direct_absorption_at_589_nm_per_μm": 0, "efficiency_of_an_ideal_solar_cell_0.5_μm_thick_by_direct_absorption_percent": 0.0}, "structure": {"cell": {"a": 5.999, "b": 15.053, "c": 5.517, "beta": 111.87}, "sites": [["Mn", "4g", 0, 0.1922, 0], ["H", "8j", 0.2213, 0.4049, 0.3228], ["C", "4i", 0.103, 0, 0.9478], ["P", "4h", 0, 0.329, 0.5], ["O", "8j", 0.1114, 0.2758, 0.7503], ["O", "8j", 0.1787, 0.0744, 0.9106], ["O", "8j", 0.2084, 0.39, 0.4926]], "relaxed_in": "r²SCAN+U (U = 1.7 eV on Mn)", "starting_structure": "a measured one from the Crystallography Open Database"}, "ground_state": {"method": "r²SCAN+U", "program": "dft", "energy_above_hull_meV_per_atom": 25, "magnetic_order": "antiferromagnetic"}, "notes_on_the_results": {"notes": ["Every transition is moved up by 1.21 eV, which makes the least direct gap 4.54 eV, as in HSE06. That is also its band gap, to within 0.02 eV.", "The transition across r²SCAN+U's least direct gap is weak: its Kane energy 2|p|²/m is 0.02 eV, as a mean over polarisations. No transition at that point up to 3.0 eV higher has a mean Kane energy of 1 eV.", "Some polarisation reaches 1 per μm at 4.54 eV, but from 5.11 to 5.40 eV none does, and only at 6.41 eV do they all. The first polarisation lies at 18° from a and the last at 28° from a, 10° apart. In between, the strongest absorption falls back to 0.00 per μm, at 5.24 eV.", "Up to 12 eV, the mean ε₂, smoothed, has peaks of 0.99 at 6.9 eV, 0.65 at 7.7 eV, 1.9 at 9.7 eV and 2.3 at 10.4 eV.", "A weaker band lies below the main absorption, and the onset at 1 per μm may be either's."]}, "run_times": {"this_property": ["HSE06 single point with band energies (44 atoms, 12 k-points, bands at 5 k-points, spin-polarised): 76 s on 16 vCPUs (AMD EPYC).", "r²SCAN+U single point with independent-particle optics, 2 runs (44 atoms, 96 k-points, spin-polarised): 1.9 min (1 k-point for the optics, 83 empty bands) and 35 min (130 empty bands) on 16 vCPUs (AMD EPYC).", "Together these used 10 vCPU-hours."]}}